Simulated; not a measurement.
{"formula": "Nb3CuAl3Si2", "space_group": "P-62m", "property": "electric field gradients and quadrupole couplings", "method": {"name": "r²SCAN", "program": "dft", "known_error": "In our tests on 74 crystals, 83 quadrupole couplings of various elements lay typically 10% from the measured ones, and within 25% four times in five, though small ones can be far off."}, "notes": ["The gradients are for atoms at rest. Vzz is the tensor's principal value of largest size. A coupling is the size of eQVzz/h, for the isotope's tabulated quadrupole moment Q (Stone, IAEA, INDC(NDS)-0833, 2021)."], "caution": "Some of these results are doubtful; see the notes after them.", "values": {"sites": {"Nb": {"Vzz_1e21_V_per_m2": 0.85, "asymmetry": 0.21, "isotope": "93Nb", "quadrupole_coupling_size_MHz": 6.6, "highest_NQR_line_MHz": 1.1}, "Cu": {"Vzz_1e21_V_per_m2": 4.12, "asymmetry": 0.0, "Vzz_axis": "along c", "isotope": "63Cu", "quadrupole_coupling_size_MHz": 21.9, "highest_NQR_line_MHz": 11.0}, "Al": {"Vzz_1e21_V_per_m2": -0.84, "asymmetry": 0.04, "isotope": "27Al", "quadrupole_coupling_size_MHz": 2.97, "highest_NQR_line_MHz": 0.89}, "Si": {"Vzz_1e21_V_per_m2": -1.56, "asymmetry": 0.0}}}, "structure": {"cell": {"a": 6.611, "c": 3.52}, "sites": [["Nb", "3f", 0.4078, 0, 0], ["Cu", "1a", 0, 0, 0], ["Al", "3g", 0.7471, 0, 0.5], ["Si", "2d", "1/3", "2/3", 0.5]], "relaxed_in": "r²SCAN", "starting_structure": "a calculated one from the Alexandria database"}, "ground_state": {"method": "r²SCAN", "program": "dft", "energy_above_hull_meV_per_atom": 73, "magnetic_order": "none"}, "notes_on_the_results": {"notes": ["By Löwdin's projections, Cu's d orbitals hold 9.68 electrons, and dxy + dx²−y² − (dxz + dyz)/2 − dz² is 0.00, with z along the axis of Vzz. These counts move charge from anions to cations, so they compare only between sites with like neighbours, and to about 0.03 electron. A positive imbalance makes Vzz more positive, but uneven p orbitals, which aren't counted, often outweigh it.", "At Nb, Al and Si, a coarser mesh of k-points may change the gradient by up to a quarter, or by 0.04 × 10²¹ V/m² where it is small."]}, "run_times": {"this_property": ["r²SCAN single point with electric field gradients (9 atoms, 3,381 k-points): 16 s on 16 vCPUs (AMD EPYC).", "r²SCAN single point with electric field gradients (9 atoms, 1,800 k-points): 20 s on 4 vCPUs (AMD EPYC).", "r²SCAN single point (9 atoms, 896 k-points): 21 s on 4 vCPUs (AMD EPYC).", "Together these used 7.0 vCPU-minutes."]}}